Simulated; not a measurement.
{"formula": "PtO2", "space_group": "P4_2/mnm", "property": "electric field gradients and quadrupole couplings", "method": {"name": "r²SCAN", "program": "dft", "known_error": "In our tests on 74 crystals, 83 quadrupole couplings of various elements lay typically 10% from the measured ones, and within 25% four times in five, though small ones can be far off."}, "notes": ["The gradients are for atoms at rest. Vzz is the tensor's principal value of largest size. A coupling is the size of eQVzz/h, for the isotope's tabulated quadrupole moment Q (Stone, IAEA, INDC(NDS)-0833, 2021).", "Spin–orbit coupling is left out, which can move the gradients at and beside Pt. In our tests it moved some heavy elements' by next to nothing, and Bi's in Bi₂Se₃ by over half.", "The remaining notes are on the crystal's structure and ground state.", "A real form can lie above another if it is made at high pressure or temperature. DFT can also misrank two forms, as r²SCAN puts rutile above anatase, and hcp Co above bcc."], "values": {"sites": {"Pt": {"Vzz_1e21_V_per_m2": null}, "O": {"Vzz_1e21_V_per_m2": -20.9, "asymmetry": 0.08, "Vzz_axis": "at right angles to c", "isotope": "17O", "quadrupole_coupling_size_MHz": 12.9, "highest_NQR_line_MHz": 3.88}}}, "structure": {"cell": {"a": 4.537, "c": 3.175}, "sites": [["Pt", "2a", 0, 0, 0], ["O", "4f", 0.3091, 0.3091, 0]], "relaxed_in": "r²SCAN", "starting_structure": "a calculated one from the Materials Project"}, "ground_state": {"method": "r²SCAN", "program": "dft", "energy_above_hull_meV_per_atom": 38, "magnetic_order": "none"}, "notes_on_the_results": {"notes": ["In 10²¹ V/m², Vzz comes out as −15.2 (asymmetry 0.27) at Pt. That isn't given as a value, since it's what is left of large parts that cancel, on which our codes have disagreed.", "Among the atoms of O, Vzz lies along 2 different directions.", "By Löwdin's projections, O's p orbital along the axis of Vzz holds 1.96 electrons, and the two across it 1.49 each on average. These counts move charge from anions to cations, so they compare only between sites with like neighbours, and to about 0.03 electron. In our tests such counts followed large changes of a gradient, but not always those of about 10%.", "The remaining notes are on the crystal's structure and ground state.", "The crystal lies 38 meV per atom above another structure of this formula, a measured one (COD 1530633) in space group Pnnm.", "Spin–orbit coupling takes the ground state's density of states at the Fermi level from 0.27 to 0.20 per eV per atom."]}, "run_times": {"this_property": ["r²SCAN single point with electric field gradients (6 atoms, 5,832 k-points): 6 s on 16 vCPUs (AMD EPYC).", "r²SCAN single point with electric field gradients (6 atoms, 2,816 k-points): 14 s on 4 vCPUs (AMD EPYC).", "r²SCAN single point (6 atoms, 1,296 k-points): 6 s on 4 vCPUs (AMD EPYC).", "Together these used 2.9 vCPU-minutes."]}}